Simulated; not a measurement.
{"formula": "NiSn(SO4)2", "space_group": "C2/m", "property": "magnetic ground state among collinear orders", "method": {"name": "r²SCAN+U (U = 2.4 eV on Ni)", "program": "dft", "known_error": "On oxides and halides with a U in our tests, it told rightly whether a magnet has a net moment or is an antiferromagnet in 158 of 184, missed measured ordered moments by 0.3 μB on average, and gave an order to 10 of 11 that really have none. Its competing phases and elements may have used one too. Put on one zero, their energies agreed within 0.13 meV per atom in nine of ten, but about one magnetic run in fifty ended in another state."}, "notes": ["The moments are spins alone, and a site's is that within a sphere whose radius is about 0.4 of its atom's shortest bond.", "The values with spin–orbit coupling rest on a further run, with no atom moved and the spins started along c. All the others leave it out.", "In our tests on oxides of divalent Mn or Ni, the gap in r²SCAN with a U was mostly too narrow, by up to 1.8 eV."], "caution": "Some of these results are doubtful; see the notes after them.", "structure": {"cell": {"a": 8.059, "b": 5.218, "c": 7.318, "beta": 93.63}, "sites": [["Ni", "2a", 0, 0, 0], ["Sn", "2c", 0, 0, 0.5], ["S", "4i", 0.3684, 0, 0.2169], ["O", "4i", 0.246, 0, 0.0626], ["O", "4i", 0.2982, 0, 0.3986], ["O", "8j", 0.0235, 0.2671, 0.7923]], "relaxed_in": "r²SCAN+U (U = 2.4 eV on Ni)", "starting_structure": "a calculated one from the Alexandria database"}, "values": {"magnetic_order": "antiferromagnetic", "kind_of_order_is_decided_in_this_method": true, "net_moment_μB_per_formula_unit": 0.0, "site_moments_μB": {"Ni": [1.74, -1.74]}, "with_spin_orbit": {"sizes_of_spin_moments_μB": {"Ni": 1.73}}, "without_it_on_the_same_k_points": {"sizes_of_spin_moments_μB": {"Ni": 1.74}}, "list_of_orders": [{"order": "the ground state's order (spins opposed in half of the Ni–Ni pairs at 4.80 Å and none at 7.32 Å)", "energy_meV_per_magnetic_atom": -2.4}, {"order": "spins opposed in half of the Ni–Ni pairs at 4.80 Å and all at 7.32 Å", "energy_meV_per_magnetic_atom": -2.4}, {"order": "spins opposed in none of the Ni–Ni pairs at 4.80 Å and all at 7.32 Å", "energy_meV_per_magnetic_atom": 0.0}, {"order": "spins opposed in all of the Ni–Ni pairs at 4.80 Å and all at 7.32 Å", "energy_meV_per_magnetic_atom": 0.0}, {"order": "parallel spins", "energy_meV_per_magnetic_atom": 0}]}, "ground_state": {"method": "r²SCAN+U", "program": "dft", "energy_above_hull_meV_per_atom": 47}, "notes_on_the_results": {"notes": ["By their coarse meshes of k-points, the list's energies can be several meV off.", "Spins are opposed in half of the Ni–Ni pairs at 4.80 Å and in all at 5.22 Å. The spins form alternating (110) layers, 4.4 Å apart.", "This is the lowest state found from seven collinear starts. The list's distances and energies, per Ni, are from rougher runs with fewer k-points, on the structure relaxed from parallel spins. With the full k-points, and relaxed only where that promised a gain, this state lies 2.4 meV per Ni below parallel spins. Relaxing this order promised next to no gain, so its structure is the one to which the parallel start relaxed. The list leaves out further states, from 0.0 up."]}}